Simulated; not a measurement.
{"formula": "MnFeTe2", "space_group": "P-4m2", "property": "electric field gradients and quadrupole couplings", "method": {"name": "r²SCAN+rVV10", "program": "dft", "known_error": "In our tests on 74 crystals, none a known magnet or with a U, 83 quadrupole couplings lay typically 10% from the measured ones, but small ones can be far off, and in four salts with nearly degenerate d orbitals Fe's Mössbauer splittings were mostly 1.6 to 3 times too large."}, "notes": ["The gradients are for atoms at rest. Vzz is the tensor's principal value of largest size. A coupling is the size of eQVzz/h, for the isotope's tabulated quadrupole moment Q (Stone, IAEA, INDC(NDS)-0833, 2021).", "Spin–orbit coupling is left out, which can move the gradients at and beside Te. In our tests it moved some heavy elements' by next to nothing, and Bi's in Bi₂Se₃ by over half.", "The gradients are those of the magnetic state, whose order, uneven filling of the orbitals or slight distortion can give a site a gradient or an asymmetry that the structure's symmetry forbids. Where it makes a site's atoms differ, the largest is given. An NQR line leaves out the hyperfine field of that order, which would split it.", "The remaining notes are on the crystal's structure and ground state.", "r²SCAN's large moments can open a gap in a chalcogenide or pnictide of Fe, Co or Ni that is really a metal, as FeSe is, though a real gap may also be over twice as wide.", "r²SCAN+rVV10 can choose the wrong magnetic order, or give one to a crystal that really has none."], "caution": "Some of these results are doubtful; see the notes after them.", "structure": {"cell": {"a": 4.12, "c": 6.298}, "sites": [["Mn", "1a", 0, 0, 0], ["Fe", "1b", 0.5, 0.5, 0], ["Te", "2g", 0, 0.5, 0.2716]], "relaxed_in": "r²SCAN+rVV10", "starting_structure": "a calculated one from the Alexandria database"}, "values": {"sites": {"Mn": {"Vzz_1e21_V_per_m2": -0.46, "asymmetry": 0.27, "Vzz_axis": "at right angles to c (towards a neighbouring Fe)", "isotope": "55Mn", "quadrupole_coupling_size_MHz": 3.7, "highest_NQR_line_MHz": 1.09}, "Fe": {"Vzz_1e21_V_per_m2": -9.96, "asymmetry": 0.63}, "Te": {"Vzz_1e21_V_per_m2": -7.08, "asymmetry": 0.85}}}, "ground_state": {"method": "r²SCAN+rVV10", "program": "dft", "energy_above_hull_meV_per_atom": 71, "magnetic_order": "antiferromagnetic", "kind_of_order_is_decided_in_this_method": false}, "notes_on_the_results": {"notes": ["By Löwdin's projections, Mn's d orbitals hold 5.56 electrons, and dxy + dx²−y² − (dxz + dyz)/2 − dz² is −0.03, with z along the axis of Vzz. These counts move charge from anions to cations, so they compare only between sites with like neighbours, and to about 0.03 electron. A positive imbalance makes Vzz more positive, but uneven p orbitals, which aren't counted, often outweigh it.", "Where the asymmetry is near 1, Vzz's sign and axis say little.", "The remaining notes are on the crystal's structure and ground state.", "The magnetic order is undecided, since the states that were compared may fill their orbitals differently.", "In its magnetic order, a distortion strains the crystal by up to 2.7%, which is averaged out in the structure that is given."]}, "run_times": {"this_property": ["r²SCAN+rVV10 single point with electric field gradients (8 atoms, 256 k-points, spin-polarised): 23 s on 16 vCPUs (AMD EPYC).", "r²SCAN+rVV10 single point (8 atoms, 256 k-points, spin-polarised): 29 s on 16 vCPUs (AMD EPYC).", "Together these used 14 vCPU-minutes."]}}